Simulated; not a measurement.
{"formula": "Ba2ZnGa2", "space_group": "C2/m", "property": "Bader charges", "method": {"name": "r²SCAN, with Bader's analysis of the density", "program": "our DFT code", "known_error": "In our tests on over 100 crystals, our DFT code's and VASP's mean charges of an element differed by 0.01 e in the median, and by about 0.3 e at most, in perchlorates, where our DFT code's match a calculation with all the electrons."}, "notes": ["Sites are numbered by element in the order of the structure's list, and are given only where an element's atoms differ by 0.05 e or more.", "A Bader charge is not an oxidation state: in a salt it's usually smaller, and in an alloy it also counts how the atoms share the space.", "Our own script averages the atoms' charges, and gives any maximum of the density on a bond between two like atoms of a non-metal or metalloid to those atoms.", "Electrons between the atoms, as in an electride, count as an atom's unless the density has a maximum there."], "values": {"mean_charges_e": {"Ba": 1.09, "Zn": -0.41, "Ga": -0.89}, "charges_of_unlike_sites_e": {"Ga1": -0.7, "Ga2": -1.08}, "mean_basin_volumes_Å3": {"Ba": 30.6, "Zn": 23.6, "Ga": 31.3}}, "structure": {"cell": {"a": 11.198, "b": 5.164, "c": 11.252, "beta": 115.15}, "sites": [["Ba", "4i", 0.0908, 0, 0.3742], ["Ba", "4i", 0.3152, 0, 0.8339], ["Zn", "4i", 0.3611, 0, 0.1451], ["Ga", "4i", 0.0914, 0, 0.957], ["Ga", "4i", 0.4028, 0, 0.3937]], "relaxed_in": "r²SCAN", "starting_structure": "a calculated one from the Alexandria database"}, "ground_state": {"method": "r²SCAN", "program": "our DFT code", "energy_above_hull_meV_per_atom": 50, "magnetic_order": "none"}, "run_times": {"this_property": ["Our DFT code, r²SCAN single point with Bader charges (10 atoms, 300 k-points, spin-polarised): 47 s on 16 vCPUs (AMD EPYC)."]}}